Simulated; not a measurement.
{"formula": "Gd3RuO7", "space_group": "Cmc2_1", "property": "relaxed structure and formation energy", "method": {"name": "r²SCAN", "program": "dft", "known_error": "On oxides and halides in our tests, it missed measured formation enthalpies by 0.07 eV per atom and volumes by 1% on average. Its competing phases and elements may have used one too. Put on one zero, their energies agreed within 0.13 meV per atom in nine of ten, but about one magnetic run in fifty ended in another state."}, "notes": ["A learned potential took the relaxation's first steps, and DFT finished it. No distortion of lower symmetry was looked for, except any that an order of spins or orbitals brings, so the crystal may be unstable against one.", "The hull is built from a list of measured and predicted phases of these elements, in the same method. Most of those were relaxed by a learned potential and then loosely by DFT, which in a few left the potential's cell as it was.", "In our tests the cohesive energies of 22 transition metals missed by 0.4 eV per atom on average, and a compound carries its elements' errors in proportion.", "A label such as Gd1 counts that element's sites, in the structure's order.", "The formation energy is relative to ferromagnetic hcp Gd, hcp Ru and O₂ molecules.", "The calculation leaves out spin–orbit coupling, which is strong on Ru, and can change or remove the moments, and with them the order and any gap.", "r²SCAN can choose the wrong magnetic order, or give one to a crystal that really has none."], "caution": "Some of these results are doubtful; see the notes after them.", "structure": {"cell": {"a": 10.626, "b": 7.397, "c": 7.38}, "sites": [["Gd", "4a", 0, 0.0333, 0], ["Gd", "8b", 0.2247, 0.2984, 0.2572], ["Ru", "4a", 0, 0.4988, 0.5088], ["O", "4a", 0, 0.416, 0.2586], ["O", "8b", 0.1255, 0.3063, 0.9695], ["O", "8b", 0.1304, 0.3254, 0.5485], ["O", "8b", 0.1327, 0.0243, 0.2569]], "relaxed_in": "r²SCAN", "before_relaxation": {"source": "a calculated one from the Materials Project", "space_group": "Cmcm", "cell": {"a": 10.641, "b": 7.29, "c": 7.414}, "sites": [["Gd", "4a", 0, 0, 0], ["Gd", "8g", 0.2234, 0.3022, 0.25], ["Ru", "4b", 0, 0.5, 0], ["O", "4c", 0, 0.413, 0.25], ["O", "8g", 0.1321, 0.0265, 0.25], ["O", "16h", 0.1271, 0.312, 0.5404]]}}, "values": {"formation_energy_eV_per_atom": -2.964, "energy_above_hull_meV_per_atom": 0, "cohesive_energy_eV_per_atom": 6.44, "band_gap_eV": 0.93, "gap_is_direct": false, "least_direct_gap_eV": 1.17, "density_g_per_cm3": 7.84, "volume_Å3_per_atom": 13.18, "magnetic_order": "ferrimagnetic", "kind_of_order_is_decided_in_this_method": false, "net_moment_μB_per_formula_unit": 7.0, "dimensions_of_bonding": 3, "is_polar": true, "nearest_neighbours_Å": {"Ru–O": 1.91, "Gd–O": 2.25}, "neighbours": {"Gd1": "8 O (6 at 2.32 to 2.43 and 2 at 3.01 Å) [distorted GdO₈ cube; 1 more O at 3.41 Å]", "Gd2": "7 O at 2.25 to 2.54 Å [distorted GdO₇ pentagonal bipyramid; 1 more O at 3.33 Å]", "Ru": "6 O (2 at 1.91, 2 at 1.95 and 2 at 1.99 Å) [RuO₆ octahedron, angles 84 to 95°]", "O1": "2 Ru at 1.95 Å (143° apart) and 2 Gd at 2.54 Å", "O2": "1 Ru at 1.99 Å and 3 Gd (1 at 2.36, 1 at 2.37 and 1 at 2.43 Å)", "O3": "1 Ru at 1.91 Å and 3 Gd (1 at 2.36, 1 at 2.38 and 1 at 3.01 Å)", "O4": "4 Gd at 2.25 to 2.36 Å"}, "shortest_distances_of_other_pairs_Å": {"Gd–Ru": 3.36, "Gd–Gd": 3.63, "Ru–Ru": 3.69}, "lowest_mixture_of_other_formulas": [{"formula": "Gd5Ru2O12", "space_group": "C2/m", "share_of_atoms": 0.864, "formation_energy_eV_per_atom": -2.926, "structure_is_by_analogy": true}, {"formula": "GdO2", "space_group": "C2/m", "share_of_atoms": 0.136, "formation_energy_eV_per_atom": -3.124, "structure_is_by_analogy": true}], "energy_above_that_mixture_meV_per_atom": -11}, "measured": ["Measured on Gd3RuO7 (Cmcm): volume 13.11 Å³/atom (diffraction)."], "notes_on_the_results": {"notes": ["The crystal's relaxation began in space group Cmcm with 22 atoms in the primitive cell, and didn't keep that symmetry.", "Through its 8 O, Gd1 shares edges with 10 Gd and 2 Ru. Through its 7 O, Gd2 shares edges with 6 Gd and 2 Ru, and corners with 3 Gd and 2 Ru. Through its 6 O, Ru shares edges with 6 Gd, and corners with 4 Gd and 2 Ru (Ru–O–Ru 143°).", "Another structure of this formula, one from the Materials Project in space group Pna2_1, lies 3 meV per atom below the crystal, which counts as a tie, and has nearly the same volume.", "The magnetic order is undecided, since the lowest states are too close to rank with confidence.", "The band gap is indirect, from the zone-boundary point k = (0.5, 0.5, 0) to Γ. Both edges of the gap belong to the majority spin. The least direct gap within one spin lies at the zone-boundary point k = (0.5, 0.5, 0). Here k is in the reciprocal axes of the conventional cell.", "Without a U, the gap in r²SCAN of a compound with moments on an open d shell can be several times too narrow."]}, "run_times": {"relaxation_and_ground_state": ["r²SCAN single point, 9 runs (22 atoms, spin-polarised): from 16 s to 28 s (both of those: 60 k-points, light settings) on 4 vCPUs (AMD EPYC), summing to 3.2 min.", "r²SCAN single point, 49 runs (spin-polarised): from 9 s (22 atoms, 60 k-points, light settings) to 81 s (44 atoms, 64 k-points) on 16 vCPUs, summing to 19 min.", "r²SCAN relaxation, 3 runs (22 atoms, spin-polarised): from 17 s (60 k-points, 5 steps) to 50 s (45 k-points, 8 steps) on 16 vCPUs (AMD EPYC), summing to 99 s.", "r²SCAN single point with band energies, 2 runs (22 atoms, 128 k-points, spin-polarised): 92 s (bands at 74 k-points) and 2.3 min (bands at 250 k-points) on 16 vCPUs (AMD EPYC).", "Together these used 6.8 vCPU-hours."]}}